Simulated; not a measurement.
{"fragment": "SiHN(C(CH3)(NCH(CH3)2))(CH(CH3)2)", "formula": "SiC8H18N2", "face": "Co(0001)", "about": "Part of a network of reactions for the thermal atomic layer deposition of Co on itself. The slab was cut from the crystal at rev-vdW-DF2's lattice (a = 2.478, c = 4.003 Å), and is 6.0 Å thick, with its lowest 50% of atoms held. It's a magnet in rev-vdW-DF2, with up to 1.7 μB on an atom, and the learned potentials that proposed its structures take no spin. In rev-vdW-DF2's tests of this slab with Cl, CO and an adatom, a finer k-mesh than the energies' moved an energy of adsorption by up to 0.02 eV (1.2%), a wider cell (where the site was the same) by 0.01 eV (0.7%), and more held layers by 0.02 eV (0.9%), where the percentages are of those energies' mean size. r²SCAN+rVV10 makes the clean slab a stronger magnet than rev-vdW-DF2 does (1.80 μB an atom against 1.67), and can stand apart on it: counted from CH₄ and H₂, it puts a C atom 0.67 eV higher, against at most 0.13 on the pure metals without spin.", "method": "Plane-wave PAW DFT. rev-vdW-DF2 made the structures and vibrations, from starts that learned potentials proposed, and r²SCAN+rVV10, optB88-vdW and RPBE are single points on those structures. optB88-vdW is close kin to rev-vdW-DF2, so their agreement shows little, and RPBE has no dispersion, so it binds large fragments too weakly. A star marks what is adsorbed. Each fragment is alone in its cell on a clean face, where a film that grows is crowded and rough. Energies are electronic, with no zero-point energy unless they say so. The slab is Co100, with its lowest 50 atoms held, in a cell of 1.33 nm² by 25 Å, with a dipole correction. Its k-mesh is 2×2 shifted for structures and 2×2 shifted for energies, which are extrapolated from a Gaussian smearing of 0.2 eV. Each energy had a search for lower electronic states. rev-vdW-DF2's also tested for a magnet, and the other methods have spin only where it found one. Free molecules and solids were relaxed in rev-vdW-DF2 too, in cells and meshes of their own, and each method has one cutoff for them and the slab. Atoms count as bonded within 1.22 times the sum of their covalent radii plus 0.1 Å, and hollows of different stacking aren't told apart. Wavenumbers are with the slab held still, so by the reduced mass the stretch of a bond to one of its atoms is too low, by up to about half where that atom is much the lighter.", "search": "The learned potential PET-MAD relaxed 112 starts, which were made by docking it at random sites. It then tried 96 changes to the lowest. Another learned potential relaxed 144 more starts. DFT relaxed 4 of the proposed structures.", "known_errors": ["Against 9 binding energies of H, O and small molecules on Ru, Rh and Ir, derived from measurements, the mean absolute error was 0.33 eV (29% of the mean size) in rev-vdW-DF2, 0.49 (43%) in r²SCAN+rVV10, 0.33 (29%) in optB88-vdW and 0.29 (25%) in RPBE. In rev-vdW-DF2, all of them were too strong. RPBE's error is mostly that of NH₃ and two alkanes, which it binds too weakly or not at all. In rev-vdW-DF2, 7 differences between them of over 0.2 eV (0.61 on average) were 25% off, and 100% had the right sign. So rev-vdW-DF2 missed our pass mark (0.2 eV and 25%, with differences under 50% off and 85% right in sign). Trends between faces are barely tested. No measured case had a halogen, a precursor or a large ligand, or was on Mo or a compound.", "A random 75 early fragments were searched again, about three times as hard and from another seed. In rev-vdW-DF2 that found a state over 0.1 eV lower (3% of a mean formation energy) in 6 of them, by at most 0.8 eV. The larger ones among them had had about 50 to 65 starts on PET-MAD, where later ones have 112."], "first_starts_that_became_something_else_on_PET-MAD": {"SiN(C(CH3)(NCH(CH3)2))(CH(CH3)2)* + H*": 50, "cyclo[C(CH3)(NCH(CH3)2)N(CH(CH3)2)Si]* + H*": 4, "[CH3][CH]([CH3])[N]1[Si]2[N]([CH]([CH3])[CH3])[C]12[CH3]* + H*": 3, "[CH3][CH]([CH3])[N]1[SiH]2[N]([CH]([CH3])[CH3])[C]12[CH3]*": 3, "others": 5}, "formation_energy_eV": {"reaction": "8 CH4(g) + 2 NH3(g) + SiH4(g) → SiHN(C(CH3)(NCH(CH3)2))(CH(CH3)2)* + 12 H2(g)", "rev-vdW-DF2": 4.48, "r²SCAN+rVV10": 5.34, "optB88-vdW": 4.39, "RPBE": 8.14, "range": "3.75 eV, 67% of their mean size (0.95 eV without RPBE)", "signs": "agree"}, "in_rev-vdW-DF2": {"bonded": "N to 1 Co; Si to 4 Co; H to 1 Co", "bonds_to_the_slab_Å": {"N6–Co(s)": [2.08], "Si18–Co(s)": [2.18, 2.18, 2.27, 2.66], "H19–Co(s)": [1.62]}, "own_bonds_Å": {"C1–C5": 1.51, "C5–N6": 1.32, "N6–C7": 1.49, "C7–C9": 1.53, "C7–C13": 1.53, "C5–N17": 1.38, "N17–Si18": 1.76, "Si18–H19": 1.72, "N17–C20": 1.49, "C20–C22": 1.53, "C20–C26": 1.53}, "bader_charge_e": 0.25, "bader_charges_e": {"C1": 0.02, "C5": 0.99, "N6": -1.1, "C7": 0.31, "C9": 0.02, "C13": 0.01, "N17": -1.43, "Si18": 1.43, "C20": 0.34, "C22": 0.01, "C26": 0.02}, "work_function_eV": {"clean": 5.22, "with_it": 3.65}, "d_band_centre_of_the_bonded_atoms_when_clean_eV": -1.39, "moment_of_the_cell_μB": {"clean": 165.6, "with_it": 163.64}, "largest_move_of_a_slab_atom_Å": 0.52, "wavenumbers_cm-1": "42 43 60 74 78 112 142 144 148 172 178 205 211 223 237 241 248 304 325 331 386 412 427 454 458 475 502 575 583 701 763 851 864 873 894 900 917 925 929 993 1007 1034 1099 1115 1120 1135 1156 1162 1243 1275 1300 1307 1345 1350 1354 1361 1370 1374 1416 1421 1427 1428 1439 1444 1444 1449 1454 1462 1502 1549 2655 2930 2936 2942 2945 2953 2991 2997 3003 3007 3009 3011 3013 3014 3015 3035 3152", "poses_and_their_eV_above_it_on_the_structures_mesh": [["N to 1 Co; Si to 4 Co; H to 1 Co", 0.0], ["N to 1 Co; Si to 4 Co; H to 1 Co", 0.13], ["C to 1 Co; N to 2 Co; N to 1 Co; Si to 3 Co", 0.17]], "structure_Å": "C1 0.00 0.00 4.99; H2 0.42 -0.93 5.40; H3 -0.91 0.25 5.56; H4 0.73 0.79 5.15; C5 -0.32 -0.18 3.52; N6 0.35 0.42 2.56; C7 1.39 1.44 2.89; H8 1.72 1.78 1.88; C9 0.84 2.71 3.54; H10 -0.07 3.04 3.02; H11 1.60 3.51 3.43; H12 0.61 2.61 4.61; C13 2.67 0.87 3.49; H14 2.99 -0.02 2.92; H15 2.59 0.58 4.55; H16 3.47 1.62 3.40; N17 -1.38 -1.01 3.24; Si18 -1.91 -1.11 1.56; H19 -3.40 -1.93 1.73; C20 -2.05 -1.84 4.29; H21 -1.44 -1.75 5.20; C22 -2.04 -3.32 3.92; H23 -2.41 -3.91 4.77; H24 -1.03 -3.67 3.67; H25 -2.70 -3.54 3.06; C26 -3.45 -1.31 4.59; H27 -3.89 -1.88 5.42; H28 -4.11 -1.40 3.72; H29 -3.41 -0.24 4.88; Co(s) 0.19 0.14 0.50; Co(s) -3.43 -1.97 0.11; Co(s) -0.84 -2.05 -0.09; Co(s) -2.22 0.32 -0.06"}, "doubts": ["Some of these results are doubtful; see the notes after them."], "notes_on_the_results": {"doubts": ["It changes the cell's moment by -2.0 μB in rev-vdW-DF2, but by +0.3 in r²SCAN+rVV10, so their magnetic states may differ."]}, "run_times": ["a search for a fragment's poses with the learned potential PET-MAD (129 atoms): 1,181 s on 16 vCPUs (AMD EPYC).", "relaxations with a learned potential, and not DFT (129 atoms): 39 s on one shared H100.", "rev-vdW-DF2 relaxation of a slab, 5 runs (100 to 129 atoms): 225 to 2,229 s each on 16 vCPUs (AMD EPYC, Intel Xeon).", "rev-vdW-DF2 single point on a slab, with a search for lower electronic states, 3 runs (100 to 129 atoms): 552 to 685 s each on 16 vCPUs (Intel Xeon).", "r²SCAN+rVV10 single point on a slab, with a search for lower electronic states, 2 runs (100 to 129 atoms): 836 to 905 s each on 16 vCPUs (Intel Xeon).", "optB88-vdW single point on a slab, with a search for lower electronic states, 2 runs (100 to 129 atoms): 289 to 340 s each on 16 vCPUs (AMD EPYC).", "RPBE single point on a slab, with a search for lower electronic states, 2 runs (100 to 129 atoms): 297 to 654 s each on 16 vCPUs (AMD EPYC, Intel Xeon).", "rev-vdW-DF2 force constants of an adsorbate by finite differences in the DFT code, 5 runs (129 atoms): 1,583 to 6,491 s each on 16 vCPUs (AMD EPYC, Intel Xeon)."]}